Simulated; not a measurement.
{"formula": "Ca2SnGeN4", "space_group": "Pmn2_1", "property": "electronic permittivity and Born charges", "method": {"name": "HSE06 perturbation theory, with the ions held, on the structure from r²SCAN", "program": "dft", "known_error": "In our tests of HSE06 on 19 crystals without moments, the electronic permittivity was typically 2% from the measured one, and at worst 35% too low."}, "notes": ["The indices and the reflectance, at normal incidence, hold well below the gap and above the vibrations, and the polarisability is by Clausius and Mossotti's relation. A single permittivity is a mean over directions, and the single index and the reflectance follow from the mean electronic permittivity. The principal indices are listed lowest first, and the birefringence is their spread.", "Tensors have x along a and y in the plane of a and b, and a Born tensor is that of the atom at its site's listed position, with a row for each direction of the field. An element's sites are numbered in the structure's order.", "The structure's stability wasn't tested in HSE06.", "The values leave out spin–orbit coupling.", "The remaining notes are on the crystal's structure and ground state.", "The gap in r²SCAN is typically 20 to 30% too narrow, by our tests."], "caution": "Some of these results are doubtful; see the notes after them.", "structure": {"cell": {"a": 6.753, "b": 6.608, "c": 5.441}, "sites": [["Ca", "4b", 0.2484, 0.1703, 0], ["Sn", "2a", 0, 0.3564, 0.4799], ["Ge", "2a", 0, 0.6546, 0.9745], ["N", "2a", 0, 0.3951, 0.1025], ["N", "2a", 0, 0.6341, 0.6358], ["N", "4b", 0.234, 0.8088, 0.053]], "relaxed_in": "r²SCAN", "starting_structure": "a calculated one from the Alexandria database"}, "values": {"electronic_permittivity": 5.09, "refractive_index": 2.26, "principal_refractive_indices": [2.16, 2.233, 2.37], "birefringence": 0.21, "reflectance_below_the_gap": 0.149, "electronic_polarisability_Å3_per_formula_unit": 16.7, "electronic_permittivity_tensor": [[5.61, 0, 0], [0, 4.67, 0], [0, 0, 4.98]], "born_charges_e": [{"site": "Ca", "mean": 2.19, "tensor": [[1.85, 0.04, 0.04], [0.09, 2.5, 0.18], [0.01, 0.31, 2.23]]}, {"site": "Sn", "mean": 3.17, "tensor": [[3.71, 0, 0], [0, 2.49, -0.06], [0, 0.37, 3.31]]}, {"site": "Ge", "mean": 3.1, "tensor": [[3.82, 0, 0], [0, 2.45, 0.17], [0, -0.63, 3.02]]}, {"site": "N1", "mean": -2.56, "tensor": [[-2.16, 0, 0], [0, -2.59, 0.25], [0, 0.57, -2.94]]}, {"site": "N2", "mean": -2.6, "tensor": [[-2.2, 0, 0], [0, -2.37, -0.2], [0, -0.23, -3.23]]}, {"site": "N3", "mean": -2.74, "tensor": [[-3.43, -0.21, -0.09], [-0.12, -2.48, -0.1], [-0.07, -0.14, -2.31]]}]}, "ground_state": {"method": "r²SCAN", "program": "dft", "energy_above_hull_meV_per_atom": 96, "magnetic_order": "none"}, "notes_on_the_results": {"notes": ["Where the gap without exact exchange is narrow or closed, as it is here, HSE06's electronic permittivity can be far off.", "The remaining notes are on the crystal's structure and ground state.", "In a separate calculation of its elastic constants at 0 K, a strain lowered the structure's energy, so it came out mechanically unstable. These values are for it undistorted."]}, "run_times": {"this_property": ["HSE06 single point (16 atoms, 36 k-points): 19 s on 16 vCPUs (Intel Xeon).", "HSE06 DFPT permittivity and Born charges with their ground state (16 atoms, 36 k-points, further k-points of its own for the field's response): 8.7 min on 32 vCPUs (Intel Xeon).", "Together these used 4.7 vCPU-hours."]}}